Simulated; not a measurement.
{"formula": "Cu2Fe3P6TeO24", "space_group": "P1", "property": "relaxed structure and formation energy", "method": {"name": "r²SCAN+U (U = 3 eV on Cu and 2.5 eV on Fe)", "program": "dft", "known_error": "On oxides, oxysalts and halides of mono- and divalent Cu in our tests, each left out of the fit of its elements' energies, it missed measured formation enthalpies by 0.02 eV per atom on average. Its competing phases and elements may have used any of our builds. Put on one zero, their energies agreed within 0.13 meV per atom in nine of ten, but about one magnetic run in fifty ended in another state."}, "notes": ["A learned potential took the relaxation's first steps, and DFT finished it. No distortion of lower symmetry was looked for, except any that an order of spins or orbitals brings, so the crystal may be unstable against one.", "The values with spin–orbit coupling rest on a further run, with no atom moved and the spins started along c. All the others leave it out.", "The hull is built from a list of measured and predicted phases of these elements, in the same method. Most of those were relaxed by a learned potential and then loosely by DFT, which in a few left the potential's cell as it was.", "The energies of the metals with a U, and of O₂, F₂ and Cl₂, each have a shift that is fitted to measured formation enthalpies.", "A label such as Cu1 counts that element's sites, in the structure's order.", "In our tests on ten oxides and oxychlorides of divalent Cu, the gap in r²SCAN with a U missed measured ones by 0.4 eV on average, and was from 1.0 too narrow to 0.4 too wide.", "r²SCAN+U can choose the wrong magnetic order, or give one to a crystal that really has none.", "Where Cu is beyond divalent, the gap and the moments can be false: r²SCAN with a U gave both to LaCuO₃, whose films are paramagnetic metals (Wang et al., arXiv:2504.07369, 2025).", "With a U, an order of the d orbitals can distort a crystal far more than it really does."], "caution": "Some of these results are doubtful; see the notes after them.", "structure": {"cell": {"a": 8.414, "b": 8.51, "c": 8.73, "alpha": 90.64, "beta": 118.27, "gamma": 119.59}, "sites": [["Cu", "1a", 0, 0, 0], ["Cu", "1a", 0.0622, 0.7093, 0.3772], ["Fe", "1a", 0.4231, 0.8177, 0.7822], ["Fe", "1a", 0.4553, 0.3416, 0.3116], ["Fe", "1a", 0.8419, 0.5354, 0.9177], ["P", "1a", 0.3427, 0.923, 0.1081], ["P", "1a", 0.3523, 0.1462, 0.6015], ["P", "1a", 0.6289, 0.6466, 0.0995], ["P", "1a", 0.6551, 0.739, 0.617], ["P", "1a", 0.9211, 0.2244, 0.1116], ["P", "1a", 0.9247, 0.4354, 0.5898], ["Te", "1a", 0.844, 0.0493, 0.4177], ["O", "1a", 0.1309, 0.2318, 0.1783], ["O", "1a", 0.1312, 0.5865, 0.5992], ["O", "1a", 0.1498, 0.1603, 0.547], ["O", "1a", 0.1502, 0.7512, 0.0952], ["O", "1a", 0.289, 0.9494, 0.6236], ["O", "1a", 0.3079, 0.0872, 0.104], ["O", "1a", 0.3894, 0.8997, 0.9666], ["O", "1a", 0.39, 0.1619, 0.448], ["O", "1a", 0.4887, 0.5116, 0.1599], ["O", "1a", 0.4985, 0.652, 0.9104], ["O", "1a", 0.5149, 0.8015, 0.6126], ["O", "1a", 0.5297, 0.5408, 0.4949], ["O", "1a", 0.5393, 0.3115, 0.7783], ["O", "1a", 0.545, 0.9698, 0.3055], ["O", "1a", 0.7344, 0.3898, 0.4014], ["O", "1a", 0.7559, 0.0385, 0.9479], ["O", "1a", 0.7868, 0.8619, 0.2407], ["O", "1a", 0.8047, 0.6193, 0.118], ["O", "1a", 0.8205, 0.7588, 0.8154], ["O", "1a", 0.8209, 0.888, 0.5673], ["O", "1a", 0.8738, 0.2117, 0.2666], ["O", "1a", 0.9153, 0.4891, 0.7481], ["O", "1a", 0.9225, 0.2461, 0.6021], ["O", "1a", 0.9382, 0.3983, 0.0718]], "relaxed_in": "r²SCAN+U (U = 3 eV on Cu and 2.5 eV on Fe)", "before_relaxation": {"source": "a calculated one from the Materials Project", "space_group": "R3", "cell": {"a": 8.665, "c": 21.236}, "sites": [["Cu", "3a", 0, 0, 0], ["Cu", "3a", 0, 0, 0.4908], ["Fe", "3a", 0, 0, 0.1353], ["Fe", "3a", 0, 0, 0.3462], ["Fe", "3a", 0, 0, 0.6336], ["P", "9b", 0.0046, 0.7115, 0.239], ["P", "9b", 0.0391, 0.3694, 0.4053], ["Te", "3a", 0, 0, 0.8477], ["O", "9b", 0.0215, 0.8407, 0.9105], ["O", "9b", 0.0239, 0.1853, 0.4126], ["O", "9b", 0.1387, 0.6696, 0.8459], ["O", "9b", 0.1403, 0.4651, 0.4699], ["O", "9b", 0.1402, 0.6762, 0.9663], ["O", "9b", 0.1444, 0.475, 0.3487], ["O", "9b", 0.1648, 0.6808, 0.235], ["O", "9b", 0.1676, 0.478, 0.7372]]}}, "values": {"formation_energy_eV_per_atom": -1.977, "energy_above_hull_meV_per_atom": 60, "band_gap_eV": 0.41, "gap_is_direct": false, "least_direct_gap_eV": 0.47, "density_g_per_cm3": 3.63, "volume_Å3_per_atom": 12.6, "magnetic_order": "ferrimagnetic", "kind_of_order_is_decided_in_this_method": true, "net_moment_μB_per_formula_unit": 4.0, "formation_energy_with_spin_orbit_eV_per_atom": -1.975, "band_gap_with_spin_orbit_eV": 0.38, "dimensions_of_bonding": 3, "is_polar": true, "nearest_neighbours_Å": {"P–O": 1.48, "Fe–O": 1.9, "Te–O": 1.9, "Cu–O": 1.91}, "neighbours": {"Cu1": "4 O at 1.91 to 2.08 Å [CuO₄ square, angles 72 to 106°]", "Cu2": "5 O (3 at 2.02 to 2.18 and 2 at 2.86 to 2.87 Å) [2 more O at 2.98 to 2.99 Å]", "Fe1, Fe2 and Fe3": "6 O at 1.90 to 2.16 Å [FeO₆ octahedron, uneven bonds, angles 77 to 105°]", "P1, P2, P3, P4, P5 and P6": "4 O at 1.48 to 1.62 Å", "Te": "6 O at 1.90 to 1.93 Å [TeO₆ octahedron, angles 85 to 97°]", "O1, O5, O6, O16 and O18": "1 P at 1.53 to 1.56 Å, 1 Cu at 1.92 to 2.15 Å and 1 Fe at 2.03 to 2.16 Å", "O2": "1 P at 1.53 Å, 1 Fe at 1.97 Å and 1 Cu at 2.18 Å", "O3, O14, O17, O20, O21 and O23": "1 P at 1.57 to 1.62 Å and 1 Te at 1.90 to 1.93 Å (P–O–Te 130 to 151°)", "O4": "1 P at 1.50 Å, 1 Fe at 1.98 Å (P–O–Fe 143°) and 2 Cu at 2.87 and 2.91 Å", "O7, O8, O9, O10, O11, O12, O13, O22 and O24": "1 P at 1.48 to 1.52 Å and 1 Fe at 1.94 to 2.00 Å (P–O–Fe 132 to 169°)", "O15": "1 P at 1.52 Å, 1 Fe at 1.90 Å (P–O–Fe 134°) and 1 Cu at 2.86 Å", "O19": "1 P at 1.56 Å, 1 Cu at 1.91 Å (P–O–Cu 117°) and 1 Fe at 2.16 Å"}, "shortest_distances_of_other_pairs_Å": {"Cu–P": 2.62, "Cu–Fe": 3.08}, "lowest_mixture_of_other_formulas": [{"formula": "CuFe2(P2O7)2", "space_group": "P2_1/c", "share_of_atoms": 0.758, "formation_energy_eV_per_atom": -2.174, "structure_is_from": "the Materials Project"}, {"formula": "Cu2P2O7", "space_group": "C2/c", "share_of_atoms": 0.107, "formation_energy_eV_per_atom": -1.918, "structure_is_from": "the Materials Project"}, {"formula": "Te2O5", "space_group": "P2_1", "share_of_atoms": 0.058, "formation_energy_eV_per_atom": -1.107, "structure_is_from": "the Materials Project"}, {"formula": "Fe2TeO6", "space_group": "P4_2/mnm", "share_of_atoms": 0.05, "formation_energy_eV_per_atom": -1.507, "structure_is_from": "the Materials Project"}, {"formula": "P2Te4O13", "space_group": "P2_1/c", "share_of_atoms": 0.026, "formation_energy_eV_per_atom": -1.643, "structure_is_from": "the Materials Project"}], "energy_above_that_mixture_meV_per_atom": 60}, "notes_on_the_results": {"notes": ["The crystal's relaxation moved far from the starting structure.", "The crystal's relaxation began in space group R3 with 36 atoms in the primitive cell, and didn't keep that symmetry.", "Through its 4 O, Cu1 shares edges with 1 Fe and 1 P, and corners with 2 Fe and 2 P. Through its 5 O, Cu2 shares edges with 2 Fe and 1 P, and corners with 1 Fe and 3 P. Through its 6 O, each Fe shares an edge with 1 Cu, and corners with 1 Cu and 6 P. Through its 4 O, P1 shares corners with 2 Cu, 3 Fe and 1 Te. Through their 4 O, P2 to P4 each share corners with 1 Cu, 3 Fe and 1 Te. Through their 4 O, P5 and P6 each share an edge with 1 Cu, and corners with 3 Fe and 1 Te. Through its 6 O, Te shares corners with 6 P.", "The formation energy is relative to Cu's fitted energy, Fe's fitted energy, black P (measured enthalpies usually start from red P or else from white P, which lies higher), trigonal Te and O₂'s fitted energy.", "No other structure of this formula was found to lie lower.", "Occupations of the d shells' natural orbitals, out of 1 for each spin, with U = 3 eV on Cu and 2.5 eV on Fe: Cu1, majority 1.00 × 3, 0.99, 0.98 and minority 1.00 × 3, 0.98, 0.34; Cu2, 1.00 × 3, 0.99, 0.97 in both spins; Fe2, majority 0.99 × 5 and minority 0.23, 0.20, 0.10, 0.09, 0.08; Fe3, majority 0.99 × 5 and minority 0.22, 0.19, 0.10, 0.09, 0.08. Other sites are left out.", "The electrons with a U may settle in several states, and this is the lowest that a search found in this cell. The orbitals with a U have less symmetry than the starting structure, and the atoms were free to follow.", "The band gap runs from the top of the valence bands at Γ in the minority spin to the bottom of the conduction bands at the zone-boundary point k = (0, 0.5, −0.5) in the other. The least direct gap within one spin lies at Γ. Here k is in the reciprocal axes of the conventional cell.", "Spin–orbit coupling changes the gap by at most a third, and on average narrows the direct gaps by under a third of the least one, so the bands are taken not to be inverted by it. Its band edges weren't searched for again with spin–orbit coupling, so its gap with that may be too wide."]}, "run_times": {"relaxation_and_ground_state": ["The learned potential PET-OMat, first guess at the structure, which DFT may not use (36 atoms): 16 s on 4 vCPUs (AMD EPYC).", "r²SCAN+U single point (36 atoms, 3×3×3 k-mesh, spin-polarised): 45 s on 16 vCPUs (AMD EPYC).", "r²SCAN+U search for the lowest filling of the orbitals, 3 runs (36 atoms, spin-polarised, light settings): from 63 s (8 k-points) to 31 min (9 k-points) on 4 vCPUs, summing to 40 min.", "r²SCAN+U single point, 84 runs: from 24 s (36 atoms, 3×3×3 k-mesh, spin-polarised, light settings) to 5.1 min (72 atoms, 45 k-points, spin-polarised) on 16 vCPUs, summing to 2.0 h.", "r²SCAN+U relaxation, 2 runs (36 atoms, spin-polarised): 5.5 min (108 k-points, 16 steps) and 21 min (98 k-points, 36 steps) on 16 vCPUs (AMD EPYC).", "r²SCAN+U single point with band energies, 3 runs (36 atoms, spin-polarised): from 39 s (3×3×3 k-mesh, bands at 18 k-points) to 4.3 min (90 k-points, bands at 198 k-points) on 16 vCPUs (AMD EPYC), summing to 6.6 min.", "r²SCAN+U+SOC single point with band energies (36 atoms, 3×3×3 k-mesh, bands at 18 k-points): 1.8 min on 16 vCPUs (Intel Xeon).", "Together these used 45 vCPU-hours."]}}